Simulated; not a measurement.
{"step": "Al(CH3)3Cl* → Al(CH3)2Cl* + CH3*", "face": "RuAl(100)", "about": "Part of a network of reactions for the thermal atomic layer deposition of RuAl on itself. The slab was cut from the crystal at rev-vdW-DF2's lattice (a = 2.993 Å), and is 8.8 Å thick, with its lowest 57% of atoms held and Al outermost. In rev-vdW-DF2 it had the lowest surface energy of 8 endings of 5 low-index faces that aren't polar, each in its smallest cell, at chemical potentials midway between those of the film's equilibria with its two neighbouring solids. In rev-vdW-DF2's tests of this slab with Cl, CO and an adatom, a finer k-mesh than the energies' moved an energy of adsorption by up to 0.02 eV (0.9%), a wider cell (where the site was the same) by 0.02 eV (0.9%), and more held layers by 0.02 eV (1.2%), where the percentages are of those energies' mean size.", "method": "Plane-wave PAW DFT in our DFT code. rev-vdW-DF2 made the structures and vibrations, from starts that learned potentials proposed, and r²SCAN+rVV10, optB88-vdW and RPBE are single points on those structures. optB88-vdW is close kin to rev-vdW-DF2, so their agreement shows little, and RPBE has no dispersion, so it binds large fragments too weakly. A star marks what is adsorbed. Each fragment is alone in its cell on a clean face, where a film that grows is crowded and rough. Energies are electronic, with no zero-point energy unless they say so. The slab is Al48Ru36, with its lowest 48 atoms held, in a cell of 1.07 nm² by 25 Å, with a dipole correction. Its k-mesh is 2×2 shifted for structures and 3×3 for energies, which are extrapolated from a Gaussian smearing of 0.2 eV. Each energy had a search for lower electronic states. rev-vdW-DF2's also tested for a magnet, and the other methods have spin only where it found one. Wavenumbers are with the slab held still, so by the reduced mass the stretch of a bond to one of its atoms is too low, by up to about half where that atom is much the lighter. Reactants and products are each at their lowest found, and apart, from runs that aren't among those timed here. For a metal complex that any cycle doses, a whole silane, H2, O2, O3 and N2O, that is only among the forms in which it lands from the gas. Atoms count as bonded within 1.22 times the sum of their covalent radii plus 0.1 Å, and hollows of different stacking aren't told apart.", "search": "The learned potential PET-MAD began 18 scans and 40 guesses with the bonds half made, and refined the lowest, which it also tried at 24 other places. Another learned potential climbed from 32 copies of the lowest tops. DFT tried 2 of the lowest paths, and a lower one may exist. Moves between sites and conformers are taken to be faster than the step. One calculator jumped between all these structures, which is the likely cause of any warning on its trajectory's energy.", "known_errors": ["Against 15 barriers of small molecules on Ru, Rh, Ir and NiAl, derived from measurements (three are those of functionals that match molecular beams, one of them RPBE), the mean absolute error was 0.41 eV (46% of the mean size) in rev-vdW-DF2, 0.50 (55%) in r²SCAN+rVV10, 0.35 (39%) in optB88-vdW and 0.16 (18%) in RPBE. On average rev-vdW-DF2 put the 7 from the gas 0.56 eV (77%) too low, the 5 splittings on the surface 0.29 eV (31%) too low and the 3 recombinations 0.28 eV (22%) too high. In rev-vdW-DF2, 29 differences between them of over 0.2 eV (0.87 on average) were 58% off, and 86% had the right sign. So rev-vdW-DF2 missed our pass mark (0.2 eV and 25%, with differences under 50% off and 85% right in sign). RPBE met it. Trends between faces are barely tested. No measured case had a halogen, a precursor or a large ligand, or was on Mo or a silicide.", "In all 26 whole reactions that were checked against tabulated enthalpies (of metal halides, carbonyls and RuO₄), all four methods put the way from the gaseous precursor to the film too far uphill, by a mean 1.6 to 1.9 eV a molecule (47% to 57% of the mean size). Their spread doesn't show this error, and how it's shared among the steps is unknown.", "A random 162 steps were searched again on PET-MAD alone, about three times as hard and from another seed. In rev-vdW-DF2 its top was over 0.1 eV lower (about 14% of a typical barrier) in 24, and that much higher in 11. Only 10 of the lower ones were converged saddles that lead to the products, and those were at most 0.5 eV lower.", "As a test of the program alone, VASP made r²SCAN+rVV10 single points on the same structures for 1099 steps of smaller fragments without spin. Its barriers differed from our DFT code's by a mean 0.004 eV (0.6% of their mean size), and by at most 0.03."], "outcome": "On the lowest proposed path DFT couldn't converge this step's saddle, so the barrier is only an estimate, which may be too high or too low. The top is no stationary point: DFT relaxed it with its reacting coordinates held where PET-MAD's path was highest, and with springs on any other bond within the adsorbate that was about to part. ", "in_rev-vdW-DF2": {"apart": {"Al(CH3)3Cl*": "Al to 4 Al and 1 Ru; C to 1 Al (×3); Cl to 1 Al", "Al(CH3)2Cl*": "Al to 4 Al and 1 Ru; C to 1 Al; Cl to 1 Al", "CH3*": "C to 1 Al"}, "at_the_top": {"bonds_to_the_slab_Å": {"Al1–Ru(s)": [2.56], "Al1–Al(s)": [2.59, 2.83, 2.88, 3.03], "C2–Al(s)": [2.22, 2.34], "C6–Al(s)": [2.23], "Cl14–Al(s)": [2.41]}, "own_bonds_Å": {"Al1–C6": 2.17, "Al1–C10": 1.99, "Al1–Cl14": 2.36}, "bader_charge_e": -1.17, "bader_charges_e": {"Al1": 2.1, "C2": -0.81, "C6": -0.87, "C10": -0.7, "Cl14": -0.88}, "work_function_eV": {"clean": 3.36, "with_it": 3.72}, "d_band_centre_of_the_bonded_atoms_when_clean_eV": -1.24, "largest_move_of_a_slab_atom_Å": 0.51, "wavenumbers_cm-1": "210i 76 88 97 101 137 147 176 178 183 204 216 229 290 309 338 355 405 538 589 607 628 645 679 1156 1180 1199 1367 1377 1383 1387 1396 1404 2858 2904 2907 2916 2961 2968 3002 3005 3014", "structure_Å": "Al1 0.00 0.00 1.79; C2 0.30 3.64 2.00; H3 0.18 4.72 2.25; H4 1.15 3.25 2.56; H5 -0.62 3.22 2.47; C6 0.28 -2.05 2.42; H7 0.76 -1.60 3.30; H8 0.90 -2.95 2.24; H9 -0.72 -2.42 2.73; C10 -1.35 0.50 3.16; H11 -2.18 -0.23 3.17; H12 -1.80 1.49 3.03; H13 -0.90 0.46 4.17; Cl14 2.12 0.70 2.56; Ru(s) -0.03 0.27 -0.76; Al(s) 0.40 -2.00 0.20; Al(s) -0.36 2.55 0.18; Al(s) 2.20 0.70 0.16; Al(s) -2.26 -0.21 0.03; Al(s) 1.13 4.68 0.07"}}, "run_times": ["a search for a fragment's poses with the learned potential PET-MAD (98 atoms): 898 s on 16 vCPUs (AMD EPYC).", "a search for a step's saddles with the learned potential PET-MAD (98 atoms): 1,661 s on 16 vCPUs (AMD EPYC).", "rev-vdW-DF2 search for a saddle and its ends in our DFT code, with the learned potential PET-MAD choosing the steps, 2 runs (98 atoms): 179 to 3,054 s each on 16 vCPUs (AMD EPYC).", "rev-vdW-DF2 relaxation of a slab in our DFT code (84 atoms): 28 s on 16 vCPUs (AMD EPYC).", "rev-vdW-DF2 single point on a slab in our DFT code, with a search for lower electronic states, 3 runs (84 to 98 atoms): 19 to 359 s each on 16 vCPUs (AMD EPYC).", "r²SCAN+rVV10 single point on a slab in our DFT code, with a search for lower electronic states, 2 runs (84 to 98 atoms): 89 to 136 s each on 16 vCPUs (AMD EPYC).", "optB88-vdW single point on a slab in our DFT code, with a search for lower electronic states, 2 runs (84 to 98 atoms): 42 to 64 s each on 16 vCPUs (AMD EPYC).", "RPBE single point on a slab in our DFT code, with a search for lower electronic states, 2 runs (84 to 98 atoms): 21 to 32 s each on 16 vCPUs (AMD EPYC).", "searches for saddles and their ends with a learned potential, and not DFT (98 atoms): 36 s on one shared H100.", "rev-vdW-DF2 force constants of an adsorbate by finite differences in our DFT code, 3 runs (98 atoms): 402 to 593 s each on 16 vCPUs (AMD EPYC)."]}